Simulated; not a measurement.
{"material": "Si₀.₃₇₅Ge₀.₅₃₁₂₅Sn₀.₀₉₃₇₅/Ge₀.₉₆₈₇₅Sn₀.₀₃₁₂₅ on Ge(001)", "family": "junctions of silicon, germanium and tin", "design": {"substrate": "Ge", "face": "001", "first": "Si0.375Ge0.53125Sn0.09375", "second": "Ge0.96875Sn0.03125"}, "junction": "Si₀.₃₇₅Ge₀.₅₃₁₂₅Sn₀.₀₉₃₇₅/Ge₀.₉₆₈₇₅Sn₀.₀₃₁₂₅ on Ge(001)", "substrate": "Ge", "face": "001", "method": "VASP. Each layer is strained to the substrate's lattice and relaxed in r²SCAN+rVV10. Its band edges are HSE06's, plus the shift that spin–orbit coupling gives the valence edge in r²SCAN. A superlattice of the two, relaxed in r²SCAN, lines them up. An alloy's conduction edge is the centre of its lowest unfolded valley. Its valence edge comes from the centre of its cell's three top levels, split again by the standard three-band formula, with its parents' calculated splitting under this strain and the cell's own strength of spin–orbit coupling.", "check_against_measurements": {"summary": "Against 19 measured junctions on (001), the barrier for holes missed by 0.10 eV on average, which passed narrowly. Most were measured by only one laboratory each, 17 have pure silicon as one side, and only three differ in tin, by up to 10%. The four barriers for electrons all join silicon to alloys with at most 35% germanium, so those in germanium-rich or tin alloys are unchecked, as are junctions of germanium with its tin alloys, the (110) face and the gaps.", "properties": {"barrier for holes": {"bar": "met", "least_change_taken_as_resolved": "0.2 eV"}, "barrier for electrons": {"bar": "missed, with only four measured junctions against the six needed, though those were 0.05 eV off on average", "least_change_taken_as_resolved": "0.2 eV"}}}, "limits": "The atoms are at rest and the interfaces abrupt. Each layer is taken as coherent and uniform, whether or not it could be grown so. This method's gaps are mostly too small, by up to about 0.3 eV in cubic III–V compounds, 0.5 in cubic II–VI ones and 0.9 in ZnO, so it can close a narrow gap that is really open. Against the centre of the top levels in cells of 256 atoms, in r²SCAN without spin–orbit coupling, an alloy's valence edge was mostly within 0.04 eV, but up to 0.12 too low in alloys of very unlike anions, whose highest, partly localised level lay up to 0.18 above it. The small cell also mixes the valleys, so the conduction edge can lie 0.3 eV above the cell's lowest level, and is then uncertain by about 0.1.", "definition": "A barrier is the step in energy that a carrier meets in passing from the first layer into the second, as the mean of the superlattice's two interfaces. For electrons it is the second layer's conduction edge less the first's, and for holes the first layer's valence edge less the second's.", "barriers_eV": {"HSE06": {"electrons": 0.037, "holes": -0.196}, "HSE06 with spin–orbit coupling": {"electrons": 0.037, "holes": -0.206}}, "alignment_as_calculated": "of type II, with electrons in the first layer and holes in the second, whose edges lie 0.58 eV apart, though its smaller barrier is near enough to zero for the method's error to change the type", "first_layer": {"material": "Si0.375Ge0.53125Sn0.09375", "cell": "one special quasirandom structure of 32 atoms", "unstrained_a_by_Vegards_law_A": 5.651, "mean_strain_in_plane_percent": -0.02, "strain_along_growth_axis_percent": -0.18, "mean_tensile_stress_in_plane_GPa": 0.1, "mean_bond_lengths_A": {"Ge–Ge": 2.455, "Ge–Sn": 2.571, "Si–Ge": 2.413, "Si–Si": 2.384, "Si–Sn": 2.531, "Sn–Sn": 2.696}, "band_gap_eV": {"HSE06": 0.875, "HSE06 with spin–orbit coupling": 0.783}, "HSE06_valleys_above_conduction_edge_eV": {"Δ": [0.08, 0.08, 0.0], "X": [0.16, 0.16, 0.07], "L": [0.23, 0.22, 0.15, 0.23], "Γ": [0.75]}, "splitting_of_top_two_valence_bands_from_its_parents_under_this_strain_eV": 0.002, "small_cells_own_highest_level_above_the_valence_edge_eV": 0.05, "structure_before_relaxing": {"cell_A": [[7.99, 0.0, 0.0], [0.0, 7.99, 0.0], [0.0, 0.0, 11.304]], "symbols": ["Ge", "Ge", "Sn", "Ge", "Si", "Si", "Si", "Ge", "Ge", "Si", "Ge", "Ge", "Ge", "Sn", "Ge", "Si", "Si", "Ge", "Ge", "Ge", "Si", "Ge", "Si", "Si", "Ge", "Ge", "Ge", "Si", "Sn", "Si", "Ge", "Si"], "positions_A": [[0.0, 0.0, 0.706], [1.998, 0.0, 2.119], [1.998, 1.998, 3.532], [0.0, 1.998, 4.945], [0.0, 0.0, 6.358], [1.998, 0.0, 7.771], [1.998, 1.998, 9.184], [0.0, 1.998, 10.597], [0.0, 3.995, 0.706], [1.998, 3.995, 2.119], [1.998, 5.993, 3.532], [0.0, 5.993, 4.945], [0.0, 3.995, 6.358], [1.998, 3.995, 7.771], [1.998, 5.993, 9.184], [0.0, 5.993, 10.597], [3.995, 0.0, 0.706], [5.993, 0.0, 2.119], [5.993, 1.998, 3.532], [3.995, 1.998, 4.945], [3.995, 0.0, 6.358], [5.993, 0.0, 7.771], [5.993, 1.998, 9.184], [3.995, 1.998, 10.597], [3.995, 3.995, 0.706], [5.993, 3.995, 2.119], [5.993, 5.993, 3.532], [3.995, 5.993, 4.945], [3.995, 3.995, 6.358], [5.993, 3.995, 7.771], [5.993, 5.993, 9.184], [3.995, 5.993, 10.597]]}, "structure_after_relaxing": {"cell_A": [[7.99, 0.0, 0.0], [0.0, 7.99, 0.0], [0.0, 0.0, 11.282]], "symbols": ["Ge", "Ge", "Sn", "Ge", "Si", "Si", "Si", "Ge", "Ge", "Si", "Ge", "Ge", "Ge", "Sn", "Ge", "Si", "Si", "Ge", "Ge", "Ge", "Si", "Ge", "Si", "Si", "Ge", "Ge", "Ge", "Si", "Sn", "Si", "Ge", "Si"], "positions_A": [[-0.033, -0.04, 0.669], [2.02, -0.081, 1.972], [1.98, 2.006, 3.483], [-0.097, 1.954, 5.022], [0.01, -0.007, 6.415], [2.004, 0.014, 7.756], [2.025, 1.852, 9.248], [-0.004, 1.962, 10.563], [0.019, 4.035, 0.672], [2.008, 4.095, 2.034], [2.012, 6.003, 3.496], [-0.018, 6.04, 4.949], [-0.133, 4.006, 6.349], [1.925, 3.976, 7.873], [1.997, 6.134, 9.278], [-0.018, 6.022, 10.583], [4.032, -0.008, 0.64], [5.974, -0.002, 2.052], [6.005, 1.951, 3.491], [4.086, 1.857, 4.945], [3.982, -0.042, 6.379], [5.986, -0.006, 7.769], [5.979, 1.992, 9.182], [4.01, 1.953, 10.563], [3.98, 4.005, 0.644], [5.985, 4.004, 2.113], [5.967, 6.048, 3.511], [3.996, 6.125, 4.871], [4.112, 4.033, 6.296], [6.056, 3.983, 7.891], [6.008, 5.984, 9.211], [4.027, 6.034, 10.587]]}}, "second_layer": {"material": "Ge0.96875Sn0.03125", "cell": "one special quasirandom structure of 32 atoms", "unstrained_a_by_Vegards_law_A": 5.678, "mean_strain_in_plane_percent": -0.49, "strain_along_growth_axis_percent": 0.44, "mean_tensile_stress_in_plane_GPa": -0.8, "mean_bond_lengths_A": {"Ge–Ge": 2.447, "Ge–Sn": 2.568}, "band_gap_eV": {"HSE06": 0.716, "HSE06 with spin–orbit coupling": 0.614}, "HSE06_valleys_above_conduction_edge_eV": {"L": [0.0, 0.0, 0.0, 0.0], "Γ": [0.02], "Δ": [0.24, 0.24, 0.32], "X": [0.41, 0.41, 0.48]}, "splitting_of_top_two_valence_bands_from_its_parents_under_this_strain_eV": 0.046, "small_cells_own_highest_level_above_the_valence_edge_eV": 0.006, "structure_before_relaxing": {"cell_A": [[7.99, 0.0, 0.0], [0.0, 7.99, 0.0], [0.0, 0.0, 11.409]], "symbols": ["Ge", "Ge", "Ge", "Ge", "Ge", "Ge", "Ge", "Ge", "Ge", "Ge", "Ge", "Ge", "Ge", "Ge", "Ge", "Ge", "Ge", "Ge", "Ge", "Ge", "Ge", "Ge", "Ge", "Ge", "Ge", "Ge", "Ge", "Ge", "Ge", "Sn", "Ge", "Ge"], "positions_A": [[0.0, 0.0, 0.713], [1.998, 0.0, 2.139], [1.998, 1.998, 3.565], [0.0, 1.998, 4.991], [0.0, 0.0, 6.418], [1.998, 0.0, 7.844], [1.998, 1.998, 9.27], [0.0, 1.998, 10.696], [0.0, 3.995, 0.713], [1.998, 3.995, 2.139], [1.998, 5.993, 3.565], [0.0, 5.993, 4.991], [0.0, 3.995, 6.418], [1.998, 3.995, 7.844], [1.998, 5.993, 9.27], [0.0, 5.993, 10.696], [3.995, 0.0, 0.713], [5.993, 0.0, 2.139], [5.993, 1.998, 3.565], [3.995, 1.998, 4.991], [3.995, 0.0, 6.418], [5.993, 0.0, 7.844], [5.993, 1.998, 9.27], [3.995, 1.998, 10.696], [3.995, 3.995, 0.713], [5.993, 3.995, 2.139], [5.993, 5.993, 3.565], [3.995, 5.993, 4.991], [3.995, 3.995, 6.418], [5.993, 3.995, 7.844], [5.993, 5.993, 9.27], [3.995, 5.993, 10.696]]}, "structure_after_relaxing": {"cell_A": [[7.99, 0.0, 0.0], [0.0, 7.99, 0.0], [0.0, 0.0, 11.406]], "symbols": ["Ge", "Ge", "Ge", "Ge", "Ge", "Ge", "Ge", "Ge", "Ge", "Ge", "Ge", "Ge", "Ge", "Ge", "Ge", "Ge", "Ge", "Ge", "Ge", "Ge", "Ge", "Ge", "Ge", "Ge", "Ge", "Ge", "Ge", "Ge", "Ge", "Sn", "Ge", "Ge"], "positions_A": [[0.017, 0.0, 0.736], [1.998, -0.0, 2.139], [1.998, 1.981, 3.542], [0.016, 1.981, 4.967], [0.001, 0.0, 6.42], [1.998, 0.0, 7.842], [1.998, 1.997, 9.264], [0.016, 1.981, 10.717], [0.0, 3.995, 0.714], [1.998, 3.995, 2.138], [1.998, 6.009, 3.542], [0.016, 6.009, 4.967], [0.085, 3.995, 6.338], [1.998, 3.995, 7.833], [1.998, 5.993, 9.264], [0.016, 6.009, 10.717], [3.978, -0.0, 0.735], [5.993, 0.0, 2.139], [5.993, 1.997, 3.564], [3.979, 1.981, 4.967], [3.995, 0.0, 6.42], [5.993, -0.0, 7.851], [5.993, 1.913, 9.345], [3.979, 1.981, 10.717], [3.995, 3.995, 0.714], [5.993, 3.995, 2.139], [5.993, 5.993, 3.564], [3.979, 6.009, 4.967], [3.911, 3.995, 6.338], [5.993, 3.995, 7.842], [5.993, 6.077, 9.345], [3.979, 6.009, 10.717]]}}, "superlattice_before_relaxing": {"cell_A": [[7.99, 0.0, 0.0], [0.0, 7.99, 0.0], [0.0, 0.0, 34.032]], "symbols": ["Ge", "Ge", "Sn", "Ge", "Si", "Si", "Si", "Ge", "Ge", "Si", "Ge", "Ge", "Ge", "Sn", "Ge", "Si", "Si", "Ge", "Ge", "Ge", "Si", "Ge", "Si", "Si", "Ge", "Ge", "Ge", "Si", "Sn", "Si", "Ge", "Si", "Ge", "Ge", "Sn", "Ge", "Ge", "Si", "Ge", "Ge", "Si", "Ge", "Ge", "Ge", "Ge", "Ge", "Ge", "Si", "Ge", "Ge", "Ge", "Ge", "Ge", "Ge", "Ge", "Ge", "Ge", "Ge", "Ge", "Ge", "Ge", "Ge", "Ge", "Ge", "Ge", "Ge", "Ge", "Ge", "Ge", "Ge", "Ge", "Ge", "Ge", "Ge", "Ge", "Ge", "Ge", "Sn", "Ge", "Ge", "Ge", "Ge", "Ge", "Ge", "Ge", "Ge", "Ge", "Ge", "Ge", "Ge", "Ge", "Ge", "Ge", "Ge", "Ge", "Ge"], "positions_A": [[7.958, 7.95, 0.669], [2.02, 7.909, 1.972], [1.98, 2.006, 3.483], [7.893, 1.954, 5.022], [0.01, 7.983, 6.415], [2.004, 0.014, 7.756], [2.025, 1.852, 9.248], [7.986, 1.962, 10.563], [0.019, 4.035, 0.672], [2.008, 4.095, 2.034], [2.012, 6.003, 3.496], [7.972, 6.04, 4.949], [7.857, 4.006, 6.349], [1.925, 3.976, 7.873], [1.997, 6.134, 9.278], [7.972, 6.022, 10.583], [4.032, 7.982, 0.64], [5.974, 7.988, 2.052], [6.005, 1.951, 3.491], [4.086, 1.857, 4.945], [3.982, 7.949, 6.379], [5.986, 7.985, 7.769], [5.979, 1.992, 9.182], [4.01, 1.953, 10.563], [3.98, 4.005, 0.644], [5.985, 4.004, 2.113], [5.967, 6.048, 3.511], [3.996, 6.125, 4.871], [4.112, 4.033, 6.296], [6.056, 3.983, 7.891], [6.008, 5.984, 9.211], [4.027, 6.034, 10.587], [7.958, 7.95, 11.95], [2.02, 7.909, 13.254], [1.98, 2.006, 14.764], [7.893, 1.954, 16.304], [0.019, 4.035, 11.954], [2.008, 4.095, 13.316], [2.012, 6.003, 14.778], [7.972, 6.04, 16.231], [4.032, 7.982, 11.921], [5.974, 7.988, 13.334], [6.005, 1.951, 14.772], [4.086, 1.857, 16.226], [3.98, 4.005, 11.925], [5.985, 4.004, 13.395], [5.967, 6.048, 14.792], [3.996, 6.125, 16.153], [0.017, 0.0, 17.658], [1.998, 0.0, 19.061], [1.998, 1.981, 20.464], [0.016, 1.981, 21.89], [0.001, 0.0, 23.342], [1.998, 0.0, 24.764], [1.998, 1.997, 26.187], [0.016, 1.981, 27.639], [0.0, 3.995, 17.636], [1.998, 3.995, 19.061], [1.998, 6.009, 20.464], [0.016, 6.009, 21.89], [0.085, 3.995, 23.261], [1.998, 3.995, 24.756], [1.998, 5.993, 26.187], [0.016, 6.009, 27.639], [3.978, 0.0, 17.658], [5.993, 0.0, 19.061], [5.993, 1.997, 20.486], [3.979, 1.981, 21.89], [3.995, 0.0, 23.342], [5.993, 7.99, 24.773], [5.993, 1.913, 26.268], [3.979, 1.981, 27.639], [3.995, 3.995, 17.636], [5.993, 3.995, 19.061], [5.993, 5.993, 20.486], [3.979, 6.009, 21.89], [3.911, 3.995, 23.261], [5.993, 3.995, 24.764], [5.993, 6.077, 26.268], [3.979, 6.009, 27.639], [0.017, 0.0, 29.064], [1.998, 0.0, 30.468], [1.998, 1.981, 31.871], [0.016, 1.981, 33.296], [0.0, 3.995, 29.043], [1.998, 3.995, 30.467], [1.998, 6.009, 31.871], [0.016, 6.009, 33.296], [3.978, 0.0, 29.064], [5.993, 0.0, 30.468], [5.993, 1.997, 31.893], [3.979, 1.981, 33.296], [3.995, 3.995, 29.043], [5.993, 3.995, 30.468], [5.993, 5.993, 31.893], [3.979, 6.009, 33.296]]}, "superlattice_after_relaxing": {"cell_A": [[7.99, 0.0, 0.0], [0.0, 7.99, 0.0], [0.0, 0.0, 34.032]], "symbols": ["Ge", "Ge", "Sn", "Ge", "Si", "Si", "Si", "Ge", "Ge", "Si", "Ge", "Ge", "Ge", "Sn", "Ge", "Si", "Si", "Ge", "Ge", "Ge", "Si", "Ge", "Si", "Si", "Ge", "Ge", "Ge", "Si", "Sn", "Si", "Ge", "Si", "Ge", "Ge", "Sn", "Ge", "Ge", "Si", "Ge", "Ge", "Si", "Ge", "Ge", "Ge", "Ge", "Ge", "Ge", "Si", "Ge", "Ge", "Ge", "Ge", "Ge", "Ge", "Ge", "Ge", "Ge", "Ge", "Ge", "Ge", "Ge", "Ge", "Ge", "Ge", "Ge", "Ge", "Ge", "Ge", "Ge", "Ge", "Ge", "Ge", "Ge", "Ge", "Ge", "Ge", "Ge", "Sn", "Ge", "Ge", "Ge", "Ge", "Ge", "Ge", "Ge", "Ge", "Ge", "Ge", "Ge", "Ge", "Ge", "Ge", "Ge", "Ge", "Ge", "Ge"], "positions_A": [[7.981, 7.969, 0.595], [2.0, 7.908, 1.974], [1.974, 2.008, 3.487], [7.891, 1.951, 5.03], [0.011, 7.989, 6.429], [2.003, 0.015, 7.761], [2.023, 1.84, 9.258], [7.984, 1.94, 10.577], [-0.003, 4.035, 0.722], [1.998, 4.113, 2.061], [2.0, 6.016, 3.519], [7.968, 6.052, 4.971], [7.855, 4.006, 6.358], [1.925, 3.974, 7.886], [1.994, 6.143, 9.287], [7.97, 6.036, 10.599], [3.999, 7.978, 0.642], [5.987, 7.988, 2.005], [6.007, 1.933, 3.492], [4.084, 1.853, 4.947], [3.979, 7.952, 6.388], [5.985, 7.988, 7.772], [5.982, 1.986, 9.187], [4.014, 1.939, 10.56], [3.99, 4.029, 0.716], [5.983, 4.014, 2.168], [5.974, 6.075, 3.52], [3.996, 6.139, 4.877], [4.113, 4.036, 6.299], [6.057, 3.983, 7.903], [6.011, 5.991, 9.217], [4.03, 6.038, 10.586], [7.948, 7.945, 12.014], [2.051, 7.898, 13.281], [2.007, 2.018, 14.762], [7.905, 2.002, 16.269], [0.024, 4.028, 11.928], [2.013, 4.078, 13.279], [2.047, 5.957, 14.763], [7.997, 5.976, 16.169], [4.045, 7.978, 11.934], [5.945, 7.983, 13.414], [5.982, 2.014, 14.794], [4.079, 2.01, 16.289], [3.977, 3.997, 11.893], [5.984, 3.994, 13.34], [5.954, 5.966, 14.803], [3.997, 5.964, 16.199], [-0.025, -0.03, 17.617], [2.002, -0.011, 18.984], [2.004, 1.964, 20.422], [0.02, 1.972, 21.858], [0.005, 0.005, 23.333], [1.995, 0.005, 24.758], [1.995, 1.995, 26.179], [0.022, 1.98, 27.637], [-0.015, 4.014, 17.649], [1.999, 3.999, 19.049], [1.997, 6.021, 20.439], [0.03, 6.013, 21.892], [0.091, 3.986, 23.243], [1.996, 3.991, 24.749], [1.994, 5.996, 26.178], [0.019, 6.016, 27.644], [4.022, -0.057, 17.601], [5.99, -0.039, 19.065], [5.989, 1.989, 20.459], [3.977, 1.974, 21.869], [3.991, 0.004, 23.339], [5.996, 7.993, 24.764], [5.995, 1.91, 26.266], [3.972, 1.975, 27.627], [4.013, 4.038, 17.648], [5.994, 4.026, 19.086], [5.995, 5.994, 20.524], [3.966, 6.014, 21.891], [3.905, 3.989, 23.248], [5.994, 3.994, 24.754], [5.995, 6.083, 26.265], [3.975, 6.02, 27.634], [0.027, 0.009, 29.08], [1.997, 0.008, 30.518], [2.003, 2.026, 31.902], [0.002, 2.037, 33.31], [0.003, 3.994, 29.037], [2.01, 3.998, 30.449], [2.008, 5.977, 31.891], [-0.025, 5.968, 33.248], [3.966, 0.009, 29.077], [5.991, 0.02, 30.464], [5.983, 2.017, 31.899], [3.988, 1.998, 33.341], [3.991, 3.992, 29.013], [5.979, 3.987, 30.437], [5.98, 5.986, 31.837], [4.018, 6.012, 33.295]]}, "run_times": ["r²SCAN+rVV10 relaxation of a strained layer in VASP, 2 runs (32 atoms): 1,949 to 2,131 s each on 16 vCPUs (AMD EPYC, Intel Xeon).", "r²SCAN and HSE06 levels of a strained layer in VASP, 2 runs (32 atoms): 2,419 to 4,254 s each on 16 vCPUs (AMD EPYC).", "r²SCAN levels of a strained layer, without and with spin–orbit coupling, in VASP, 2 runs (32 atoms): 503 to 918 s each on 16 vCPUs (AMD EPYC, Intel Xeon).", "r²SCAN relaxation of the superlattice in VASP (96 atoms): 1,479 s on 60 vCPUs (Intel Xeon)."]}